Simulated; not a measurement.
{"formula": "CsErS2", "space_group": "R-3m", "property": "orbital make-up of the electronic states", "method": {"name": "r²SCAN+rVV10, with Löwdin's projections of the states", "program": "our DFT code", "known_error": "In our tests on 61 crystals, our DFT code and VASP agreed within 0.05 eV on a centre and 1 point on a share nine times in ten, but another choice of orbitals often changes a share by 10 to 60% of itself, and typically moves a centre by 0.1 eV, or by 0.3 for an early metal's d and 0.7 for a metal's p."}, "notes": ["Our DFT code projects the states on free atoms' orbitals, made orthogonal by Löwdin's method, and our own script averages over energy, so counts and shares are approximate.", "A shell's centre is the mean energy of the middle 80% of its filled states, over all its element's atoms, and its marks are the means around their 10% and 90% points. Its count includes its share of the bonds, so a formally empty shell has one too.", "Energies are from the valence-band top, and states are counted down to −17 eV. A shell may have gaps between its marks, so its centre is a mean and needn't be a level. Weight in a distant band can pull a mark far out, and the centre too.", "The shares of the highest filled and the lowest empty state are means over any states that are degenerate with them. Those within 0.3 eV can differ, since a flatter band nearby can outweigh that state.", "The rest of the states lies in shells that aren't named, such as most elements' outer s, or in no orbital, as between the atoms. At the lowest empty state it is so large that the named shells are a poor description. Most metals' empty p shells aren't projected on, so their neighbours' counts and shares take in part of that weight.", "The empty d shell of Cs isn't projected on, so the other atoms' shares take in part of that weight.", "The d shell of Er is wide enough to take in part of the neighbours' states, so its weight in the filled states can be too high.", "These states are calculated without spin–orbit coupling, which would split Cs 5p.", "The remaining notes are on the crystal's structure and ground state.", "Er is calculated as trivalent, with its 4f electrons held in the core, so their moment and levels are left out. Its PAW file is pslibrary's, regenerated with an added f projector that was set by agreement with VASP.", "The gap in r²SCAN+rVV10 is usually too narrow, but the 4f levels that are left out, above all Pr's and Tb's, can really lie inside a wide gap, and make the real one narrower still."], "values": {"filled_shells": {"Cs 5p": {"electrons_per_atom": 5.9, "centre_eV": -8.08, "lower_mark_eV": -8.8, "upper_mark_eV": -7.7}, "Er 5d": {"electrons_per_atom": 1.8, "centre_eV": null, "lower_mark_eV": null, "upper_mark_eV": -1.1}, "S 3p": {"electrons_per_atom": 4.9, "centre_eV": -1.46, "lower_mark_eV": -2.6, "upper_mark_eV": -0.5}}, "shares_within_0.3_eV_of_the_valence_band_top_percent": {"S 3p": 94, "Er 5d": 2, "the rest": 4}, "shares_within_0.3_eV_of_the_conduction_band_bottom_percent": {"Er 5d": 55, "S 3p": 5, "the rest": 39}, "shares_of_the_highest_filled_state_percent": {"S 3p": 99, "the rest": 1}, "shares_of_the_lowest_empty_state_percent": {"Er 5d": 55, "S 3p": 4, "the rest": 40}}, "structure": {"cell": {"a": 4.014, "c": 24.019}, "sites": [["Cs", "3a", 0, 0, 0], ["Er", "3b", 0, 0, 0.5], ["S", "6c", 0, 0, 0.2272]], "relaxed_in": "r²SCAN+rVV10", "starting_structure": "a calculated one from the Materials Project"}, "ground_state": {"method": "r²SCAN+rVV10", "program": "our DFT code", "energy_above_hull_meV_per_atom": 0, "magnetic_order_without_4f_moments": "none"}, "notes_on_the_results": {"notes": ["Part of Er 5d lies far down, among the s bands, which pull its lower mark down to −11.3 eV, and can pull its centre too, which comes out at −3.02 eV, so neither is given as a value.", "The highest energy at which Cs 5p holds most of the states is −7.52 eV, and the next band begins 4.20 eV above that."]}, "run_times": {"this_property": ["Our DFT code, r²SCAN+rVV10 single point with density of states (4 atoms, 7×7×7 k-mesh, 16×16×16 k-mesh for the density of states): 9 s on 16 vCPUs (AMD EPYC)."]}}